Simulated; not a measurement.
{"formula": "C17H16O4S", "space_group": "Cc", "property": "refractive index and optical absorption", "method": {"name": "r²SCAN+rVV10 by independent particles, moved to HSE06's gap, without excitons, local fields, phonons or spin–orbit coupling", "program": "dft", "known_error": "In our tests on three crystals of molecules or rare-gas atoms the refractive index was 6 to 9% too high, partly because their relaxed cells are denser than the measured ones."}, "notes": ["Local fields, which are strong in a molecule or a molecular ion, would lower the index most along its bonds, and can halve the birefringence, though they hardly changed a carbonate's.", "The onsets rest on HSE06's gap, which is too narrow in such crystals, and leave out excitons, which lower a real edge and so take back much of that error, or reverse it. In our two tests, that gap lay 0.3 and 0.4 eV above the measured edge of absorption.", "Coordinates of k are in the reciprocal axes of the conventional cell.", "The remaining notes are on the crystal's structure and ground state.", "In a crystal of molecules, the gap in r²SCAN+rVV10 was typically 35 to 45% narrower than by G₀W₀ in our tests."], "structure": {"cell": {"a": 16.872, "b": 10.538, "c": 8.667, "beta": 107.88}, "sites": [["C", "4a", 0, 0.0048, 0], ["C", "4a", 0.0051, 0.3438, 0.1079], ["C", "4a", 0.0228, 0.4733, 0.1177], ["C", "4a", 0.0585, 0.0909, 0.1256], ["C", "4a", 0.0996, 0.1224, 0.6729], ["C", "4a", 0.1378, 0.011, 0.1773], ["C", "4a", 0.1503, 0.2783, 0.5034], ["C", "4a", 0.1539, 0.2295, 0.6547], ["C", "4a", 0.2047, 0.3738, 0.49], ["C", "4a", 0.2124, 0.2777, 0.7933], ["C", "4a", 0.2637, 0.4203, 0.6281], ["C", "4a", 0.2675, 0.3719, 0.7796], ["C", "4a", 0.3522, 0.2264, 0.2145], ["C", "4a", 0.3771, 0.1136, 0.6663], ["C", "4a", 0.3949, 0.0157, 0.1744], ["C", "4a", 0.4315, 0.1993, 0.6318], ["C", "4a", 0.4678, 0.06, 0.1496], ["H", "4a", 0.0327, 0.1007, 0.2267], ["H", "4a", 0.0799, 0.5077, 0.0993], ["H", "4a", 0.0803, 0.1357, 0.7813], ["H", "4a", 0.1039, 0.2436, 0.3958], ["H", "4a", 0.1784, 0.0345, 0.2983], ["H", "4a", 0.2003, 0.4116, 0.3713], ["H", "4a", 0.2147, 0.2406, 0.9113], ["H", "4a", 0.2366, 0.0447, 0.1111], ["H", "4a", 0.3073, 0.4935, 0.6196], ["H", "4a", 0.3143, 0.4082, 0.886], ["H", "4a", 0.2995, 0.27, 0.2417], ["H", "4a", 0.3201, 0.1467, 0.6855], ["H", "4a", 0.3565, 0.2611, 0.0983], ["H", "4a", 0.4094, 0.2485, 0.3103], ["H", "4a", 0.415, 0.2989, 0.6219], ["H", "4a", 0.4828, 0.16, 0.1554], ["O", "4a", 0.0241, 0.1166, 0.5337], ["O", "4a", 0.178, 0.024, 0.0576], ["O", "4a", 0.3366, 0.0928, 0.2069], ["O", "4a", 0.4414, 0.4673, 0.3852], ["S", "4a", 0.0775, 0.2454, 0.0553]], "relaxed_in": "r²SCAN+rVV10", "starting_structure": "a measured one from the Crystallography Open Database"}, "values": {"refractive_index_at_long_wavelengths": 1.74, "electronic_permittivity": 3.03, "refractive_index_at_589_nm": 1.78, "refractive_index_at_589_nm_by_polarisation": {"nearly perpendicular to the ab plane": 1.7, "at 8° from a": 1.8, "along b": 1.84}, "birefringence_at_long_wavelengths": 0.126, "birefringence_at_589_nm": 0.144, "abbe_number": 26, "onset_of_direct_absorption_at_1_per_μm_eV": 4.44, "onset_above_band_gap_eV": 0.01, "onset_of_direct_absorption_at_10_per_μm_eV": 4.62, "direct_absorption_at_589_nm_per_μm": 0, "efficiency_of_an_ideal_solar_cell_0.5_μm_thick_by_direct_absorption_percent": 0.0}, "ground_state": {"method": "r²SCAN+rVV10", "program": "dft", "energy_above_hull_meV_per_atom": 206, "magnetic_order": "none"}, "notes_on_the_results": {"notes": ["Every transition is moved up by 0.86 eV, which makes the least direct gap 4.44 eV, as in HSE06. That is also its band gap, to within 0.02 eV.", "The transition across r²SCAN+rVV10's least direct gap, at a point near k = (0, 0.33, 0), is weak: its Kane energy 2|p|²/m is 0.18 eV, as a mean over polarisations. That is summed over the 2 transitions within about 0.03 eV of the lowest. The first transition at that point whose mean Kane energy is 1 eV or more lies 0.82 eV higher.", "Some polarisation reaches 1 per μm at 4.44 eV, and at 4.54 eV all of them do, a spread of 0.11 eV. The first polarisation lies at 7° from a and the last nearly perpendicular to the ab plane, 80° apart.", "Up to 11 eV, the mean ε₂, smoothed by 0.1 eV, has peaks of 1.2 at 4.7 eV, 3.2 at 5.2 eV, 5.7 at 6.1 eV and 1.2 at 8.1 eV.", "The remaining notes are on the crystal's structure and ground state.", "Its volume ends 6% smaller than in the measured structure from which it began. The calculation leaves out thermal and zero-point expansion."]}, "run_times": {"this_property": ["HSE06 single point with band energies (76 atoms, 9 k-points, bands at 8 k-points): 53 s on 16 vCPUs (AMD EPYC).", "r²SCAN+rVV10 single point with independent-particle optics (76 atoms, 30 k-points, 294 bands, k·p interpolation between the k-points): 95 s on 16 vCPUs (Intel Xeon).", "r²SCAN+rVV10 single point with independent-particle optics (76 atoms, 30 k-points, 1 k-point for the optics, 113 empty bands): 1.8 min on 16 vCPUs (Intel Xeon).", "Together these used 69 vCPU-minutes."]}}